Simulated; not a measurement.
{"formula": "C10H10Br2N2O3", "space_group": "P-1", "property": "orbital make-up of the electronic states", "method": {"name": "r²SCAN+rVV10, with Löwdin's projections of the states", "program": "our DFT code", "known_error": "In our tests on 61 crystals, our DFT code and VASP agreed within 0.05 eV on a centre and 1 point on a share nine times in ten, but another choice of orbitals often changes a share by 10 to 60% of itself, and typically moves a centre by 0.1 eV, or by 0.3 for an early metal's d and 0.7 for a metal's p."}, "notes": ["Our DFT code projects the states on free atoms' orbitals, made orthogonal by Löwdin's method, and our own script averages over energy, so counts and shares are approximate.", "A shell's centre is the mean energy of the middle 80% of its filled states, over all its element's atoms, and its marks are the means around their 10% and 90% points. Its count includes its share of the bonds, so a formally empty shell has one too.", "Energies are from the valence-band top, and states are counted down to −12 eV. A shell may have gaps between its marks, so its centre is a mean and needn't be a level. Weight in a distant band can pull a mark far out, and the centre too.", "The shares of the highest filled and the lowest empty state are means over any states that are degenerate with them. Those within 0.3 eV can differ, since a flatter band nearby can outweigh that state.", "The rest of the states lies in shells that aren't named, such as most elements' outer s, or in no orbital, as between the atoms.", "These states are calculated without spin–orbit coupling, which would split Br 4p.", "The remaining notes are on the crystal's structure and ground state.", "In a crystal of molecules, the gap in r²SCAN+rVV10 was typically 35 to 45% narrower than by G₀W₀ in our tests."], "caution": "Some of these results are doubtful; see the notes after them.", "values": {"filled_shells": {"C 2p": {"electrons_per_atom": 2.6, "centre_eV": -5.74, "lower_mark_eV": -9.4, "upper_mark_eV": -1.8}, "H 1s": {"electrons_per_atom": 0.6, "centre_eV": -5.95, "lower_mark_eV": -9.7, "upper_mark_eV": -3.3}, "O 2p": {"electrons_per_atom": 4.5, "centre_eV": -4.08, "lower_mark_eV": -8.0, "upper_mark_eV": -1.1}, "N 2p": {"electrons_per_atom": 3.5, "centre_eV": -5.66, "lower_mark_eV": -10.5, "upper_mark_eV": -0.9}, "Br 4p": {"electrons_per_atom": 5.0, "centre_eV": -3.07, "lower_mark_eV": -6.2, "upper_mark_eV": -1.2}}, "shares_within_0.3_eV_of_the_valence_band_top_percent": {"C 2p": 62, "Br 4p": 26, "N 2p": 7, "O 2p": 4, "H 1s": 1, "the rest": 1}, "shares_within_0.3_eV_of_the_conduction_band_bottom_percent": {"C 2p": 58, "N 2p": 18, "O 2p": 12, "Br 4p": 3, "H 1s": 2, "the rest": 7}, "shares_of_the_highest_filled_state_percent": {"C 2p": 66, "Br 4p": 20, "O 2p": 7, "N 2p": 6, "H 1s": 1, "the rest": 1}, "shares_of_the_lowest_empty_state_percent": {"C 2p": 58, "N 2p": 20, "O 2p": 11, "Br 4p": 3, "H 1s": 2, "the rest": 7}}, "structure": {"cell": {"a": 8.131, "b": 9.21, "c": 9.778, "alpha": 62.08, "beta": 82.56, "gamma": 64.19}, "sites": [["C", "2i", 0.0542, 0.1886, 0.2675], ["C", "2i", 0.1657, 0.7784, 0.8907], ["C", "2i", 0.1788, 0.6119, 0.4232], ["C", "2i", 0.2019, 0.8045, 0.0225], ["C", "2i", 0.2846, 0.4848, 0.2393], ["C", "2i", 0.3185, 0.6801, 0.3734], ["C", "2i", 0.3528, 0.6302, 0.1421], ["C", "2i", 0.3809, 0.758, 0.4336], ["C", "2i", 0.4657, 0.2561, 0.7732], ["C", "2i", 0.4831, 0.2011, 0.6599], ["H", "2i", -0.0228, 0.3302, 0.2423], ["H", "2i", -0.0153, 0.8946, 0.6233], ["H", "2i", 0.0647, 0.4756, 0.3867], ["H", "2i", 0.0772, 0.8457, 0.0784], ["H", "2i", 0.2016, 0.146, 0.2738], ["H", "2i", 0.2162, 0.4691, 0.1614], ["H", "2i", 0.2476, 0.9133, -0.0271], ["H", "2i", 0.3345, 0.7781, 0.5345], ["H", "2i", 0.4019, 0.3544, 0.3035], ["H", "2i", 0.47, 0.576, 0.0845], ["O", "2i", -0.0132, 0.8379, 0.8565], ["O", "2i", 0.0867, 0.6286, 0.5309], ["O", "2i", 0.2849, 0.7112, 0.822], ["N", "2i", 0.1542, 0.5355, 0.3436], ["N", "2i", 0.4141, 0.6704, 0.2485], ["Br", "2i", 0.3059, 0.242, 0.9278], ["Br", "2i", 0.3502, 0.0878, 0.6423]], "relaxed_in": "r²SCAN+rVV10", "starting_structure": "a measured one from the Crystallography Open Database"}, "ground_state": {"method": "r²SCAN+rVV10", "program": "our DFT code", "energy_above_hull_meV_per_atom": 294, "magnetic_order": "none"}, "notes_on_the_results": {"notes": ["What a shell has below the lowest energy that is counted, as in the 2s bands of N, O and F, is left out, so its count can be short. That limit may run through a band here, so the marks and centres of N 2p may depend on it.", "The remaining notes are on the crystal's structure and ground state.", "The crystal's relaxation moved far from the starting structure.", "Its volume ends 8% smaller than in the measured structure from which it began. The calculation leaves out thermal and zero-point expansion."]}, "run_times": {"this_property": ["Our DFT code, r²SCAN+rVV10 single point with density of states (54 atoms, 48 k-points, 448-point k-mesh for the density of states): 90 s on 16 vCPUs (AMD EPYC)."]}}